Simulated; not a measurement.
{"material": "amorphous Ta₆₁Al₁₉Nb₁₂Si₈ oxide", "nominal_atomic_percent": {"Al": 5.81, "Nb": 3.67, "O": 69.42, "Si": 2.45, "Ta": 18.65}, "how_its_cells_were_made": "The learned potential PET-MAD-S 1.6 cooled 6 melts of about 99 atoms (starting temperature 4000 to 4400 K) at 89 to 97 K/ps, with its pressure corrected to DFT's, to 45% of their starting temperature, and then to 300 K in a few ps. VASP, in r²SCAN+rVV10 without spin, then relaxed each glass's atoms and volume at 0 K. Springs kept the hot anions from pairing. So fast a quench leaves more disorder than a real glass has, and the composition may really crystallise or unmix.", "cell": "Number 1 of 6. One cell's values scatter about the glass's.", "atoms_in_the_cell": {"Al": 6, "Nb": 4, "O": 68, "Si": 2, "Ta": 18}, "structure": {"method": "A learned potential's quench, last relaxed in r²SCAN+rVV10 by our DFT code.", "cubic_cell_side_angstrom": 11.524, "positions_angstrom": {"Al": [[7.23, 10.03, 11.26], [1.42, 8.47, 6.18], [4.29, 9.97, 3.98], [1.94, 8.96, 0.43], [1.93, 5.46, 5.43], [3.62, 0.57, 5.37]], "Nb": [[9.15, 5.41, 6.82], [4.25, 6.63, 3.62], [0.24, 6.56, 8.0], [9.22, 5.22, 3.22]], "O": [[6.94, 3.03, 4.5], [2.88, 11.07, 4.09], [10.38, 0.89, 1.27], [7.65, 5.3, 10.28], [4.49, 6.83, 8.59], [7.2, 2.37, 9.29], [0.63, 0.66, 3.45], [4.01, 9.93, 9.25], [9.72, 7.23, 7.16], [5.83, 2.09, 2.23], [0.9, 9.32, 4.79], [4.86, 10.8, 5.45], [9.72, 0.97, 8.66], [2.8, 3.29, 7.99], [4.13, 1.1, 0.38], [2.46, 6.11, 3.81], [7.45, 11.33, 1.12], [7.17, 9.01, 4.99], [1.91, 6.06, 8.45], [9.71, 9.03, 5.3], [3.39, 4.95, 10.2], [8.57, 9.38, 2.87], [4.27, 7.02, 1.91], [4.45, 8.3, 4.37], [0.99, 6.79, 6.02], [8.38, 10.47, 7.18], [2.71, 0.84, 6.76], [2.93, 7.76, 11.15], [5.94, 9.05, 7.31], [3.03, 8.75, 6.72], [10.89, 5.45, 2.75], [9.11, 4.66, 5.14], [0.27, 8.7, 0.03], [3.42, 5.37, 6.34], [7.86, 5.55, 1.83], [5.49, 5.84, 0.17], [10.42, 1.87, 5.08], [1.24, 4.11, 4.59], [9.13, 9.8, 0.13], [2.76, 1.04, 9.33], [0.62, 1.93, 7.78], [0.51, 3.05, 2.05], [2.29, 10.56, 11.32], [5.08, 10.66, 2.6], [10.95, 10.99, 6.76], [8.93, 3.89, 8.01], [5.39, 4.21, 8.3], [11.05, 10.05, 2.33], [10.99, 6.88, 9.67], [8.56, 1.66, 6.63], [11.02, 4.99, 7.37], [6.89, 8.29, 11.5], [5.35, 5.09, 3.88], [3.38, 3.54, 2.8], [4.36, 2.05, 4.83], [2.2, 9.28, 2.15], [9.31, 3.16, 3.11], [7.23, 0.31, 4.85], [8.71, 6.97, 3.99], [9.16, 0.57, 3.33], [9.21, 7.05, 0.11], [5.45, 10.68, 11.3], [0.33, 8.66, 7.56], [7.38, 5.69, 7.43], [9.66, 9.13, 9.08], [7.54, 11.0, 9.83], [2.2, 5.42, 1.22], [6.26, 0.36, 7.46]], "Si": [[2.24, 1.78, 7.96], [8.55, 8.55, 4.26]], "Ta": [[8.38, 1.8, 4.71], [10.8, 1.82, 2.83], [7.79, 0.73, 8.54], [9.98, 9.29, 7.19], [6.68, 10.49, 6.15], [5.2, 3.15, 3.66], [10.58, 1.25, 7.0], [3.66, 11.38, 10.49], [3.65, 4.98, 8.22], [7.22, 4.26, 8.8], [1.7, 4.33, 2.76], [4.33, 8.57, 8.01], [5.6, 0.36, 1.37], [7.31, 6.46, 0.25], [3.57, 6.1, 0.11], [9.36, 10.76, 1.82], [10.22, 8.3, 10.73], [1.16, 10.32, 3.31]]}}, "density": {"method": "The volume that VASP's r²SCAN+rVV10 gave after the learned potential's quench.", "known_error": "It was 4% from the measured density (root mean square) in 45 oxide glasses and dense films.", "g_per_cm3": 5.35}, "thermal_conductivity": {"method": "Calculated by the harmonic theory of Allen and Feldman, in r²SCAN+rVV10 without spin, by our plane-wave PAW DFT code. That relaxed the cell's atoms again at its volume, to 0.003 eV/Å, and found its force constants by perturbation theory, at 500 eV and Γ. They were interpolated to 4×4×4 wavevectors, with the long-ranged forces of the Born charges. A mode's diffusivity sums its couplings to the others by the heat flux, and we gave that sum's delta function a Gaussian's standard deviation of 1.2 meV, which is four spacings of the lower half of the modes. The modes have Bose–Einstein statistics, and the structure is frozen at every temperature. Anharmonicity, the long free paths of sound waves, any electrons' heat and a film's interfaces are left out.", "known_error": "It usually reads low, and it failed its check on films. For about 55 bulk oxide glasses at room temperature, it gave a median 0.8 of the measured value, and 0.65 to 1.1 for eight in ten. About a quarter of those were measured as diffusivities, which we multiplied by our own heat capacities. For 19 oxide and nitride films the median was 0.8 too, but that range was 0.5 to 1.6, and it predicted the changes between one laboratory's films no better than assuming none. In–Zn and In–Ga–Zn oxides read 0.45 to 0.75, and no oxide of Hf or Zr could be checked. Other temperatures are nearly unchecked, and the cold values can be much lower still, as Si₃N₄'s was at 100 K.", "cautions": ["Some of these results are doubtful; see the notes after them."], "at_300_k_w_per_m_k": 0.606, "along_x_y_and_z_at_300_k_w_per_m_k": [0.618, 0.606, 0.593], "by_temperature_w_per_m_k": {"100 K": 0.338, "150 K": 0.438, "200 K": 0.509, "250 K": 0.563, "300 K": 0.606, "400 K": 0.664, "500 K": 0.7, "600 K": 0.723}, "notes_on_the_results": {"cautions": ["In this cell, some interpolated modes away from Γ are imaginary, and are left out."]}}, "dielectric_response": {"method": "Perturbation theory in r²SCAN+rVV10 by our DFT code, on a shifted 2×2×2 mesh, with the ions' part from the harmonic modes at Γ. One soft mode can dominate that part in a cell.", "known_error": "These weren't themselves checked against measurements. In 356 oxide cells both constants were a median 2% above those of a method in VASP, whose static constant erred by about 25% against measured oxides. That one was 1.6 to 1.8 times too high for five of nine films with much La or Zr, and only 0.4 to 0.6 of the four highest measured constants, those of Nb₂O₅, SrTa₂O₆, LaLuO₃ and a bismuth borate.", "electronic_dielectric_constant": 3.43, "static_dielectric_constant": 14.9, "mean_born_charges_e": {"Al": 3.17, "Nb": 5.13, "O": -2.23, "Si": 4.2, "Ta": 5.76}}, "run_times": ["r²SCAN+rVV10 relaxation, perturbation theory with a field and Allen–Feldman sums in our DFT code (98 atoms): 563 s on 16 vCPUs (AMD EPYC)."]}